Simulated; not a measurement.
{"material": "amorphous SiO₂/largely crystalline HfO₂ with an oxide layer of 50% Ba and 50% Y", "family": "dipole layers between amorphous silica and largely crystalline hafnia", "design": {"dopant": "Y", "codopant": "Ba", "share": 50}, "added_cations_1e14_per_cm2": {"Ba": 3.63, "Y": 3.63}, "method": "Learned potentials made this structure. NEP89 quenched the two films, and PET-MAD relaxed them, and then, with every mass set to 25 u, melted the middle of the stack at 5000 K, held it at 3200 K for 4.5 ps, cooled it to 1400 K in 9 ps and then to 100 K, and relaxed it. r²SCAN at 500 eV (PAW, Γ point, dipole correction) then relaxed it for up to 12 steps, towards 0.12 eV/Å. Atoms tagged 0 stayed where the potentials put them, and those tagged 2 moved as one body. The undoped stacks' and crystalline oxides' values were calculated beforehand in the DFT code, with the same PAW files. A threshold shift is the vacuum step of a blank, which is the same stack with a layer of HfO₂, less this stack's.", "check_against_measurements": "This method missed its check: for six elements, differences between mean shifts were 0.32 V off, where 0.25 was allowed and predicting no change gives 0.44. That supports a large change's direction, and not its size. The other quantities are unchecked. No measured shift was compared for Ba. Measured with Y alone, in other stacks: −0.14 V for 0.1 nm of its oxide, and −0.22 V for 0.7 nm (Zheng et al., IEEE Transactions on Electron Devices, 2022).", "limits": "There is no silicon channel, gate metal or fixed charge, and the layer was put at the interface by hand. The potentials have no explicit long-range electrostatics. PET-MAD's energies favour large dipoles more than r²SCAN's do, so it probably exaggerates differences between layers. The slab's free faces can set its gap. The melt's height is fixed by an assumed volume for each oxide, which the added thickness mostly repeats.", "note": "This is one small glass. Its step scatters from glass to glass by 0.6 to 1.2 V, depending on the layer, so only the mean of many is a prediction. A state's shares are as the DFT code divides it among the atoms, and another division would give other shares.", "zero_of_the_shifts": "The blank only adds HfO₂ to HfO₂, which should shift nothing, yet its vacuum step lies 0.26 ± 0.05 V from that of the stack with no layer, for an unknown cause. So the zero of these shifts is unsure by about that much, and those from the blank were mostly more negative than the measured ones.", "threshold_shift_of_all_cells_V": {"mean": -1.091, "standard_error": 0.063, "cells": 128, "mean_from_the_stack_with_no_layer": -0.827}, "r2SCAN": {"vacuum_step_hafnia_less_silica_eV": -0.373, "slab_gap_eV": 4.475, "highest_filled_state_shares": {"O": 0.95, "Si": 0.0, "Hf": 0.05, "Y": 0.0, "Ba": 0.0}, "lowest_empty_state_shares": {"O": 0.64, "Si": 0.12, "Hf": 0.15, "Y": 0.03, "Ba": 0.07}, "threshold_shift_V": -0.643, "largest_force_left_eV_per_angstrom": 0.068, "dopants": {"Ba": {"effective_coordination_number": 5.81, "oxygen_bond_angstrom": 2.703, "share_of_its_oxygens_on_Si": 0.65, "share_of_its_oxygens_on_Hf": 0.43}, "Y": {"effective_coordination_number": 5.57, "oxygen_bond_angstrom": 2.27, "share_of_its_oxygens_on_Si": 0.5, "share_of_its_oxygens_on_Hf": 0.56}}, "Si_O_Si_bridges": 41, "oxygens_on_one_Si": 15, "O_O_bonds": 0}, "structure_from_the_learned_potentials": {"cell_angstrom": [10.5, 10.5, 30.0], "elements": "O Si O O O Si Si Si Si O O Si O O O O Si O O O O O O Si O Si O O O O O Si O O O O Si O O Si O O Si O Si Si O O O Si Si Si Si O Si Si O Si O O O Si Si O O O O O O O O O O Hf O O O Hf Hf Hf O O O Hf O O O O Hf Hf Hf Hf O Hf Hf O O O O O Hf Hf O O O Hf Hf Hf O O O O O O O Hf O O O O O O O Hf O O Hf Hf Hf O O Hf O O O O Hf O O O O O O Hf Y Ba O O Y O O Y Ba O O O O Ba Y Ba O O", "tags": "100111011111110000011000110101110111101010111000010100011101000001110001222211122121211111112122112221212221222211121112211212122111221122112212111111111111111111", "positions_angstrom": [[4.058, 1.744, 12.358], [4.524, 10.298, 6.159], [1.972, 4.996, 6.705], [3.659, 0.05, 10.293], [4.38, 5.239, 16.267], [1.588, 2.403, 15.831], [3.104, 3.962, 7.275], [0.418, 8.491, 12.759], [6.26, 7.841, 10.528], [0.483, 8.257, 11.114], [8.582, 5.903, 14.023], [8.438, 10.027, 13.914], [7.011, 9.512, 14.44], [8.076, 4.583, 11.506], [4.598, 0.019, 7.797], [3.506, 0.895, 5.496], [0.924, 6.164, 7.17], [7.426, 4.479, 6.552], [9.435, 8.549, 8.869], [4.884, 4.544, 18.525], [7.339, 8.839, 11.22], [1.912, 10.171, 7.1], [0.801, 6.593, 8.739], [9.848, 1.529, 6.503], [9.372, 8.706, 13.404], [7.765, 4.832, 13.114], [3.828, 8.836, 5.935], [3.232, 9.354, 14.756], [4.62, 3.964, 6.608], [0.362, 3.221, 15.228], [4.76, 4.841, 11.007], [10.371, 7.504, 9.768], [3.237, 8.404, 8.453], [6.226, 5.479, 13.163], [7.758, 3.398, 13.814], [3.729, 5.788, 13.284], [4.554, 1.278, 10.949], [7.57, 10.186, 7.752], [2.93, 3.316, 15.865], [2.565, 8.672, 6.979], [6.118, 0.742, 10.943], [9.697, 3.078, 6.91], [1.808, 10.092, 14.634], [5.218, 7.369, 11.691], [4.904, 5.883, 12.237], [2.15, 1.126, 6.379], [9.974, 0.565, 7.816], [9.91, 5.659, 6.786], [6.497, 2.114, 7.139], [4.652, 4.062, 9.602], [7.138, 0.727, 6.569], [7.494, 10.458, 11.162], [8.919, 4.444, 7.258], [8.658, 4.427, 8.876], [4.135, 9.626, 9.082], [8.227, 5.432, 10.115], [5.46, 8.746, 9.492], [3.886, 3.902, 17.144], [6.092, 4.233, 8.754], [8.203, 0.428, 12.542], [2.488, 2.455, 7.275], [8.942, 10.105, 8.634], [6.124, 3.7, 7.211], [1.508, 7.546, 6.496], [8.492, 1.073, 5.724], [6.98, 6.5, 9.931], [8.632, 0.314, 10.058], [9.457, 6.394, 10.468], [3.309, 4.565, 8.74], [6.03, 0.002, 5.623], [0.724, 1.404, 5.646], [4.494, 2.484, 9.848], [3.626, 2.554, 22.686], [5.376, 3.671, 22.968], [0.129, 5.081, 22.486], [5.369, 5.042, 24.436], [0.152, 8.689, 18.655], [7.014, 10.031, 20.204], [7.248, 5.163, 20.382], [7.129, 1.088, 24.077], [7.127, 10.331, 22.495], [2.116, 7.191, 16.781], [1.875, 10.291, 24.449], [5.613, 2.51, 19.137], [7.123, 7.805, 22.678], [5.301, 9.215, 20.883], [10.145, 0.914, 19.211], [7.767, 9.316, 18.473], [2.107, 7.836, 18.688], [3.668, 10.43, 20.215], [0.086, 5.09, 20.354], [1.64, 2.35, 19.174], [3.614, 5.082, 22.486], [8.796, 2.413, 19.239], [8.88, 3.669, 22.97], [8.873, 5.044, 24.438], [7.258, 6.284, 16.906], [5.405, 4.026, 20.813], [8.881, 10.292, 24.447], [5.376, 10.292, 24.45], [5.374, 8.922, 22.978], [3.458, 4.994, 20.053], [3.623, 10.33, 22.494], [1.982, 8.868, 20.772], [0.128, 2.554, 22.688], [3.62, 6.333, 24.071], [1.877, 3.672, 22.974], [0.238, 9.884, 20.369], [0.128, 10.332, 22.49], [0.122, 7.806, 22.681], [5.38, 2.234, 24.497], [1.869, 7.485, 24.501], [5.432, 0.433, 19.042], [6.666, 6.742, 19.299], [7.326, 3.857, 18.844], [3.628, 1.085, 24.077], [5.203, 7.733, 16.101], [8.857, 3.856, 20.915], [9.02, 6.307, 20.055], [1.879, 2.234, 24.504], [5.374, 7.482, 24.499], [4.956, 2.579, 17.141], [1.148, 7.395, 13.71], [7.121, 6.335, 24.066], [10.479, 3.616, 18.958], [7.119, 5.08, 22.482], [5.373, 6.428, 17.677], [8.874, 8.922, 22.974], [0.128, 1.083, 24.078], [7.272, 1.544, 20.202], [3.189, 9.512, 18.503], [8.533, 7.355, 18.243], [7.13, 2.556, 22.683], [8.87, 7.484, 24.498], [1.665, 6.209, 19.937], [1.846, 3.805, 20.813], [1.872, 8.922, 22.974], [3.622, 7.805, 22.687], [8.356, 1.759, 17.449], [9.915, 6.179, 17.417], [1.873, 5.042, 24.448], [8.878, 2.235, 24.504], [8.862, 9.263, 20.892], [0.122, 6.336, 24.071], [3.344, 7.145, 14.966], [8.7, 4.063, 16.288], [1.975, 1.219, 14.742], [1.357, 1.682, 17.269], [7.23, 7.438, 15.008], [2.646, 4.017, 18.294], [0.8, 9.542, 15.784], [0.15, 7.371, 15.756], [4.909, 3.119, 14.102], [8.799, 8.357, 16.307], [1.13, 9.939, 13.106], [3.906, 6.793, 19.115], [1.774, 0.817, 20.454], [10.158, 2.171, 13.059], [9.556, 10.423, 17.058], [5.01, 10.293, 16.568], [9.216, 0.528, 14.881], [3.713, 2.069, 19.712]]}, "structure_after_r2SCAN": {"cell_angstrom": [10.5, 10.5, 30.0], "elements": "O Si O O O Si Si Si Si O O Si O O O O Si O O O O O O Si O Si O O O O O Si O O O O Si O O Si O O Si O Si Si O O O Si Si Si Si O Si Si O Si O O O Si Si O O O O O O O O O O Hf O O O Hf Hf Hf O O O Hf O O O O Hf Hf Hf Hf O Hf Hf O O O O O Hf Hf O O O Hf Hf Hf O O O O O O O Hf O O O O O O O Hf O O Hf Hf Hf O O Hf O O O O Hf O O O O O O Hf Y Ba O O Y O O Y Ba O O O O Ba Y Ba O O", "tags": "100111011111110000011000110101110111101010111000010100011101000001110001222211122121211111112122112221212221222211121112211212122111221122112212111111111111111111", "positions_angstrom": [[4.106, 1.684, 12.35], [4.524, 10.298, 6.159], [1.972, 4.996, 6.705], [3.623, 0.038, 10.278], [4.264, 4.915, 16.18], [1.465, 2.125, 15.737], [3.104, 3.962, 7.275], [0.372, 8.317, 12.662], [6.228, 7.8, 10.479], [0.528, 8.209, 11.023], [8.67, 5.735, 14.042], [8.358, 9.789, 13.815], [6.942, 9.221, 14.318], [8.074, 4.554, 11.469], [4.598, 0.019, 7.797], [3.506, 0.895, 5.496], [0.924, 6.164, 7.17], [7.426, 4.479, 6.552], [9.435, 8.549, 8.869], [4.738, 4.196, 18.43], [7.322, 8.795, 11.129], [1.912, 10.171, 7.1], [0.801, 6.593, 8.739], [9.848, 1.529, 6.503], [9.308, 8.534, 13.214], [7.805, 4.744, 13.084], [3.828, 8.836, 5.935], [3.144, 9.115, 14.691], [4.62, 3.964, 6.608], [0.269, 2.98, 15.119], [4.838, 4.767, 11.01], [10.352, 7.484, 9.739], [3.237, 8.404, 8.453], [6.312, 5.534, 13.14], [7.674, 3.292, 13.718], [3.781, 5.634, 13.251], [4.548, 1.254, 10.92], [7.57, 10.186, 7.752], [2.824, 3.001, 15.77], [2.565, 8.672, 6.979], [6.102, 0.708, 10.818], [9.697, 3.078, 6.91], [1.703, 9.821, 14.576], [5.176, 7.318, 11.626], [4.948, 5.833, 12.217], [2.15, 1.126, 6.379], [9.974, 0.565, 7.816], [9.91, 5.659, 6.786], [6.497, 2.114, 7.139], [4.655, 4.037, 9.596], [7.138, 0.727, 6.569], [7.453, 10.413, 11.11], [8.919, 4.444, 7.258], [8.658, 4.427, 8.876], [4.135, 9.626, 9.082], [8.205, 5.424, 10.103], [5.446, 8.722, 9.446], [3.762, 3.572, 17.057], [6.092, 4.233, 8.754], [8.081, 0.316, 12.535], [2.488, 2.455, 7.275], [8.942, 10.105, 8.634], [6.124, 3.7, 7.211], [1.508, 7.546, 6.496], [8.492, 1.073, 5.724], [6.956, 6.472, 9.875], [8.637, 0.308, 10.06], [9.429, 6.392, 10.445], [3.309, 4.565, 8.74], [6.03, 0.002, 5.623], [0.724, 1.404, 5.646], [4.454, 2.463, 9.82], [3.454, 2.089, 22.528], [5.204, 3.206, 22.81], [-0.043, 4.616, 22.328], [5.197, 4.577, 24.279], [-0.044, 8.276, 18.526], [6.839, 9.601, 20.058], [7.09, 4.742, 20.237], [6.956, 0.623, 23.919], [6.954, 9.866, 22.337], [1.902, 6.785, 16.632], [1.702, 9.827, 24.291], [5.457, 2.11, 19.019], [6.951, 7.34, 22.52], [5.127, 8.767, 20.718], [9.988, 0.5, 19.088], [7.59, 8.928, 18.312], [1.916, 7.417, 18.537], [3.502, 9.988, 20.048], [-0.076, 4.649, 20.204], [1.494, 1.939, 19.059], [3.442, 4.617, 22.328], [8.636, 1.985, 19.101], [8.707, 3.205, 22.812], [8.7, 4.58, 24.28], [7.11, 5.949, 16.804], [5.249, 3.566, 20.67], [8.709, 9.827, 24.289], [5.204, 9.828, 24.292], [5.201, 8.458, 22.82], [3.288, 4.617, 19.938], [3.451, 9.865, 22.336], [1.802, 8.424, 20.611], [-0.044, 2.09, 22.53], [3.447, 5.868, 23.913], [1.704, 3.207, 22.816], [0.067, 9.46, 20.232], [-0.045, 9.868, 22.332], [-0.05, 7.342, 22.523], [5.208, 1.77, 24.339], [1.696, 7.02, 24.343], [5.267, 0.024, 18.909], [6.516, 6.36, 19.216], [7.17, 3.451, 18.698], [3.455, 0.62, 23.919], [5.062, 7.44, 16.046], [8.693, 3.417, 20.762], [8.866, 5.863, 19.9], [1.706, 1.77, 24.346], [5.202, 7.018, 24.341], [4.844, 2.256, 17.021], [1.073, 7.159, 13.548], [6.949, 5.87, 23.908], [10.313, 3.2, 18.799], [6.946, 4.616, 22.324], [5.23, 6.104, 17.602], [8.702, 8.458, 22.816], [-0.044, 0.619, 23.92], [7.114, 1.113, 20.054], [3.01, 9.089, 18.338], [8.424, 6.992, 18.14], [6.958, 2.091, 22.526], [8.697, 7.02, 24.34], [1.487, 5.785, 19.79], [1.678, 3.377, 20.663], [1.7, 8.458, 22.816], [3.449, 7.341, 22.529], [8.198, 1.356, 17.308], [9.777, 5.815, 17.272], [1.7, 4.578, 24.29], [8.705, 1.77, 24.346], [8.686, 8.803, 20.729], [-0.05, 5.872, 23.913], [3.196, 6.924, 14.919], [8.583, 3.71, 16.231], [1.823, 0.948, 14.65], [1.192, 1.346, 17.134], [7.064, 7.16, 14.961], [2.505, 3.638, 18.187], [0.682, 9.168, 15.645], [-0.059, 6.943, 15.53], [4.919, 3.094, 14.099], [8.689, 8.015, 16.178], [1.088, 9.739, 13.027], [3.725, 6.418, 19.001], [1.617, 0.381, 20.314], [10.194, 1.883, 12.959], [9.46, 10.045, 16.936], [4.959, 10.032, 16.4], [9.144, 0.256, 14.805], [3.541, 1.635, 19.536]]}, "run_times": ["melt and quench of 2 cells with the learned potential PET-MAD, 64 runs (162 atoms): 2,029 to 4,530 s each on 4 vCPUs (AMD EPYC, Intel Xeon).", "r²SCAN relaxation, 128 runs (162 atoms): 105 to 1,453 s each on 16 vCPUs (AMD EPYC, Intel Xeon).", "HSE06 single point, 4 runs (162 atoms): 361 to 460 s each on 16 vCPUs (AMD EPYC)."]}